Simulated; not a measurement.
{"series": "HfO2 with n Ce on cation sites, in a cell of 32 formula units, as a (111) film at -2% strain", "what_changes": "the number n", "about": "These values are gathered from the members' own records, and the series may have further members that aren't given here. A pair of members is compared in the methods that have both. The methods disagree on it if two put it in opposite orders, each by more than any stated margin, and it's otherwise too close to tell if one is within that margin. Signs are counted likewise. A percentage is null where the mean size is within the margin. Agreement between methods doesn't show that they're right.", "quantities": [{"quantity": "the monoclinic (P2₁/c) phase's energy over that of the polar phase in the film's named orientation, in meV per formula unit", "methods_and_checks": ["DFT, from structures that the learned potential PET-MAD proposed. Each semilocal functional has its own relaxations, and any other method is a single point on those of r²SCAN+rVV10. A film is a bulk cell, strained from its own composition's stress-free polar phase. This phase takes its lowest orientation on that plane in r²SCAN+rVV10, while the polar one that it's set against isn't turned. The other methods mostly keep that orientation, which needn't be their lowest. The nearest checks against measurements follow, for r²SCAN+rVV10. The tetragonal phase's energy over the monoclinic's at 0 K, against the heats of that change in hot HfO2 and ZrO2: 28% too high on 2 values (mark 30%); the change is 98% off. This missed our marks. Whether the dopants with which one lab found a high remanent polarisation (Y, La, Sr, Ba, Nd, Sm and Er) favour polar over monoclinic HfO2, at 6.25%, more than those with a low one (Al, Ga, In, Mg, Co and Ni): 42 of 42 pairs go the right way. This met our marks. The order within either group wasn't tested. Which way HfO2's phases move with more Y, Sr, Ba, Mg or Ce, against experiment: 5 of 6 go the right way. This met our marks. The wrong one is Mg's."], "members": [{"member": "n = 0 (Hf32O64)", "note": "Its own record lists a doubt. The cell that is listed as the monoclinic phase is strongly distorted, and lies 33% of the way to the tetragonal phase.", "r²SCAN": -7.0, "PBEsol": 2.1, "LDA": 20.7, "HSE06": -23.6}, {"member": "n = 2 (Hf30Ce2O64)", "note": "A cell that was begun as the Pbcn phase ended nearest to the monoclinic one, 4.6 meV per formula unit lower in r²SCAN+rVV10, and isn't counted. Its own record lists a doubt. The cell that is listed as the monoclinic phase is strongly distorted, and lies 40% of the way to the tetragonal phase.", "r²SCAN": -1.2, "PBEsol": 7.2, "LDA": 24.2, "HSE06": -17.1}, {"member": "n = 4 (Hf28Ce4O64)", "note": "No value, as the monoclinic phase distorted past our own limits for counting it as that phase."}]}, {"quantity": "the tetragonal (P4₂/nmc) phase's energy over that of the polar phase in the film's named orientation, in meV per formula unit", "methods_and_checks": ["DFT, from structures that the learned potential PET-MAD proposed. Each semilocal functional has its own relaxations, and any other method is a single point on those of r²SCAN+rVV10. A film is a bulk cell, strained from its own composition's stress-free polar phase. This phase takes its lowest orientation on that plane in r²SCAN+rVV10, while the polar one that it's set against isn't turned. The other methods mostly keep that orientation, which needn't be their lowest. The nearest checks against measurements follow, for r²SCAN+rVV10. The tetragonal phase's energy over the monoclinic's at 0 K, against the heats of that change in hot HfO2 and ZrO2: 28% too high on 2 values (mark 30%); the change is 98% off. This missed our marks. Whether the dopants with which one lab found a high remanent polarisation (Y, La, Sr, Ba, Nd, Sm and Er) favour polar over monoclinic HfO2, at 6.25%, more than those with a low one (Al, Ga, In, Mg, Co and Ni): 42 of 42 pairs go the right way. This met our marks. The order within either group wasn't tested. Which way HfO2's phases move with more Y, Sr, Ba, Mg or Ce, against experiment: 5 of 6 go the right way. This met our marks. The wrong one is Mg's."], "members": [{"member": "n = 0 (Hf32O64)", "note": "No value, as the tetragonal phase relaxed to a structure nearer to the monoclinic phase."}, {"member": "n = 2 (Hf30Ce2O64)", "note": "Its own record lists a doubt. The cell that is listed as tetragonal is so only on average. It has distorted with the cell's own period, and only 7% of the Hf and Zr that could have eight bonds keep them. An undistorted tetragonal phase would lie higher.", "r²SCAN+rVV10": 27.7, "r²SCAN": 19.7, "PBEsol": 16.6, "LDA": 23.3, "HSE06": 2.3}, {"member": "n = 4 (Hf28Ce4O64)", "note": "Its own record lists a doubt. The cell that is listed as tetragonal is so only on average. It has distorted with the cell's own period, and only 18% of the Hf and Zr that could have eight bonds keep them. An undistorted tetragonal phase would lie higher.", "r²SCAN": 23.2, "PBEsol": 18.6, "LDA": 18.5, "HSE06": 10.3}]}, {"quantity": "the best-oriented polar phase's energy over that of the polar phase in the film's named orientation, in meV per formula unit", "methods_and_checks": ["DFT, from structures that the learned potential PET-MAD proposed. Each semilocal functional has its own relaxations, and any other method is a single point on those of r²SCAN+rVV10. A film is a bulk cell, strained from its own composition's stress-free polar phase. This phase takes its lowest orientation on that plane in r²SCAN+rVV10, while the polar one that it's set against isn't turned. The other methods mostly keep that orientation, which needn't be their lowest. The nearest checks against measurements follow, for r²SCAN+rVV10. The tetragonal phase's energy over the monoclinic's at 0 K, against the heats of that change in hot HfO2 and ZrO2: 28% too high on 2 values (mark 30%); the change is 98% off. This missed our marks. Whether the dopants with which one lab found a high remanent polarisation (Y, La, Sr, Ba, Nd, Sm and Er) favour polar over monoclinic HfO2, at 6.25%, more than those with a low one (Al, Ga, In, Mg, Co and Ni): 42 of 42 pairs go the right way. This met our marks. The order within either group wasn't tested. Which way HfO2's phases move with more Y, Sr, Ba, Mg or Ce, against experiment: 5 of 6 go the right way. This met our marks. The wrong one is Mg's."], "members": [{"member": "n = 0 (Hf32O64)", "r²SCAN+rVV10": 0.0, "r²SCAN": 0.0, "PBEsol": 0.0, "LDA": 0.0, "HSE06": 0.0}, {"member": "n = 2 (Hf30Ce2O64)", "r²SCAN+rVV10": -0.3, "r²SCAN": -0.4, "PBEsol": -0.4, "LDA": -0.3, "HSE06": -0.5}, {"member": "n = 4 (Hf28Ce4O64)", "r²SCAN+rVV10": -0.3, "r²SCAN": -0.4, "PBEsol": -0.4, "LDA": -0.3, "HSE06": -0.5}], "agreement": {"margin": 2.0, "all methods": {"on_each_member's_sign": {"agree": 0, "disagree": 0, "too_close_to_tell": 3}, "on_each_pair's_order": {"agree": 0, "disagree": 0, "too_close_to_tell": 3}}, "r²SCAN against r²SCAN+rVV10": {"on_each_member's_sign": {"agree": 0, "disagree": 0, "too_close_to_tell": 3}, "on_each_pair's_order": {"agree": 0, "disagree": 0, "too_close_to_tell": 3}, "mean_difference": -0.0667, "mean_absolute_difference_as_percent_of_the_mean_size": null, "mean_absolute_difference_in_changes_between_members_as_percent_of_their_mean_size": null}, "PBEsol against r²SCAN+rVV10": {"on_each_member's_sign": {"agree": 0, "disagree": 0, "too_close_to_tell": 3}, "on_each_pair's_order": {"agree": 0, "disagree": 0, "too_close_to_tell": 3}, "mean_difference": -0.0667, "mean_absolute_difference_as_percent_of_the_mean_size": null, "mean_absolute_difference_in_changes_between_members_as_percent_of_their_mean_size": null}, "LDA against r²SCAN+rVV10": {"on_each_member's_sign": {"agree": 0, "disagree": 0, "too_close_to_tell": 3}, "on_each_pair's_order": {"agree": 0, "disagree": 0, "too_close_to_tell": 3}, "mean_difference": 0.0, "mean_absolute_difference_as_percent_of_the_mean_size": null, "mean_absolute_difference_in_changes_between_members_as_percent_of_their_mean_size": null}, "HSE06 against r²SCAN+rVV10": {"on_each_member's_sign": {"agree": 0, "disagree": 0, "too_close_to_tell": 3}, "on_each_pair's_order": {"agree": 0, "disagree": 0, "too_close_to_tell": 3}, "mean_difference": -0.133, "mean_absolute_difference_as_percent_of_the_mean_size": null, "mean_absolute_difference_in_changes_between_members_as_percent_of_their_mean_size": null}}}, {"quantity": "the polar phase's gap, in eV", "methods_and_checks": ["DFT, from structures that the learned potential PET-MAD proposed. Each semilocal functional has its own relaxations, and any other method is a single point on those of r²SCAN+rVV10. A film is a bulk cell, strained from its own composition's stress-free polar phase. The gap counts a defect's level. The nearest checks against measurements follow. The HSE06 gap, against a film of Hf0.5Zr0.5O2: 6% too high on 1 value (mark 10%). This met our marks."], "members": [{"member": "n = 0 (Hf32O64)", "r²SCAN+rVV10": 4.98, "r²SCAN": 4.98, "PBEsol": 4.38, "LDA": 4.36, "HSE06": 6.15}, {"member": "n = 2 (Hf30Ce2O64)", "r²SCAN+rVV10": 2.47, "r²SCAN": 2.42, "PBEsol": 2.17, "LDA": 2.24, "HSE06": 4.11}, {"member": "n = 4 (Hf28Ce4O64)", "r²SCAN+rVV10": 2.39, "r²SCAN": 2.35, "PBEsol": 2.1, "LDA": 2.16, "HSE06": 4.0}], "agreement": {"margin": 0.03, "all methods": {"on_each_member's_sign": {"agree": 3, "disagree": 0}, "on_each_pair's_order": {"agree": 3, "disagree": 0}}, "r²SCAN against r²SCAN+rVV10": {"on_each_member's_sign": {"agree": 3, "disagree": 0}, "on_each_pair's_order": {"agree": 3, "disagree": 0}, "mean_difference": -0.03, "mean_absolute_difference_as_percent_of_the_mean_size": 0.9, "mean_absolute_difference_in_changes_between_members_as_percent_of_their_mean_size": 1.9}, "PBEsol against r²SCAN+rVV10": {"on_each_member's_sign": {"agree": 3, "disagree": 0}, "on_each_pair's_order": {"agree": 3, "disagree": 0}, "mean_difference": -0.397, "mean_absolute_difference_as_percent_of_the_mean_size": 12.1, "mean_absolute_difference_in_changes_between_members_as_percent_of_their_mean_size": 12.0}, "LDA against r²SCAN+rVV10": {"on_each_member's_sign": {"agree": 3, "disagree": 0}, "on_each_pair's_order": {"agree": 3, "disagree": 0}, "mean_difference": -0.36, "mean_absolute_difference_as_percent_of_the_mean_size": 11.0, "mean_absolute_difference_in_changes_between_members_as_percent_of_their_mean_size": 15.1}, "HSE06 against r²SCAN+rVV10": {"on_each_member's_sign": {"agree": 3, "disagree": 0}, "on_each_pair's_order": {"agree": 3, "disagree": 0}, "mean_difference": 1.47, "mean_absolute_difference_as_percent_of_the_mean_size": 44.9, "mean_absolute_difference_in_changes_between_members_as_percent_of_their_mean_size": 18.1}}}, {"quantity": "the barrier to uniform reversal by the tetragonal structure, in meV per formula unit", "methods_and_checks": ["DFT, from structures that the learned potential PET-MAD proposed. Each semilocal functional has its own relaxations, and any other method is a single point on those of r²SCAN+rVV10. A film is a bulk cell, strained from its own composition's stress-free polar phase. A barrier is its top over the starting state, so it leaves out the larger climb from any lower structure on the way. Barriers have no measured values. The nearest checks against measurements follow, for r²SCAN+rVV10. The steepest slope of a uniform reversal's energy against its polarisation, on the route where it's least, against the coercive fields along c of (111) HfO2 films with Ce, Y or Zr: 7.7 times as large on 5 values (mark 50%). This missed our marks. Films switch by nuclei and moving walls."], "members": [{"member": "n = 0 (Hf32O64)", "r²SCAN+rVV10": 70.5, "r²SCAN": 64.4, "PBEsol": 64.6, "LDA": 67.0, "HSE06": 55.2}, {"member": "n = 2 (Hf30Ce2O64)", "r²SCAN+rVV10": 62.9, "r²SCAN": 56.3, "PBEsol": 55.3, "LDA": 61.4, "HSE06": 48.3}, {"member": "n = 4 (Hf28Ce4O64)", "r²SCAN+rVV10": 53.1, "r²SCAN": 49.1, "PBEsol": 47.0, "LDA": 46.7, "HSE06": 41.9}], "agreement": {"margin": 2.0, "all methods": {"on_each_member's_sign": {"agree": 3, "disagree": 0}, "on_each_pair's_order": {"agree": 3, "disagree": 0}}, "r²SCAN against r²SCAN+rVV10": {"on_each_member's_sign": {"agree": 3, "disagree": 0}, "on_each_pair's_order": {"agree": 3, "disagree": 0}, "mean_difference": -5.57, "mean_absolute_difference_as_percent_of_the_mean_size": 9.0, "mean_absolute_difference_in_changes_between_members_as_percent_of_their_mean_size": 14.9}, "PBEsol against r²SCAN+rVV10": {"on_each_member's_sign": {"agree": 3, "disagree": 0}, "on_each_pair's_order": {"agree": 3, "disagree": 0}, "mean_difference": -6.53, "mean_absolute_difference_as_percent_of_the_mean_size": 10.5, "mean_absolute_difference_in_changes_between_members_as_percent_of_their_mean_size": 9.8}, "LDA against r²SCAN+rVV10": {"on_each_member's_sign": {"agree": 3, "disagree": 0}, "on_each_pair's_order": {"agree": 3, "disagree": 0}, "mean_difference": -3.8, "mean_absolute_difference_as_percent_of_the_mean_size": 6.1, "mean_absolute_difference_in_changes_between_members_as_percent_of_their_mean_size": 28.2}, "HSE06 against r²SCAN+rVV10": {"on_each_member's_sign": {"agree": 3, "disagree": 0}, "on_each_pair's_order": {"agree": 3, "disagree": 0}, "mean_difference": -13.7, "mean_absolute_difference_as_percent_of_the_mean_size": 22.0, "mean_absolute_difference_in_changes_between_members_as_percent_of_their_mean_size": 23.6}}}, {"quantity": "the barrier to uniform reversal across the cation planes, in meV per formula unit", "methods_and_checks": ["DFT, from structures that the learned potential PET-MAD proposed. Each semilocal functional has its own relaxations, and any other method is a single point on those of r²SCAN+rVV10. A film is a bulk cell, strained from its own composition's stress-free polar phase. A barrier is its top over the starting state, so it leaves out the larger climb from any lower structure on the way. Barriers have no measured values. The nearest checks against measurements follow, for r²SCAN+rVV10. The steepest slope of a uniform reversal's energy against its polarisation, on the route where it's least, against the coercive fields along c of (111) HfO2 films with Ce, Y or Zr: 7.7 times as large on 5 values (mark 50%). This missed our marks. Films switch by nuclei and moving walls."], "members": [{"member": "n = 0 (Hf32O64)", "r²SCAN+rVV10": 151.6, "r²SCAN": 165.8, "PBEsol": 155.3, "LDA": 151.5, "HSE06": 179.3}, {"member": "n = 2 (Hf30Ce2O64)", "r²SCAN+rVV10": 146.0, "r²SCAN": 160.9, "PBEsol": 147.0, "LDA": 142.1, "HSE06": 171.8}, {"member": "n = 4 (Hf28Ce4O64)", "r²SCAN+rVV10": 150.1, "r²SCAN": 164.0, "PBEsol": 152.7, "LDA": 149.8, "HSE06": 176.3}], "agreement": {"margin": 2.0, "all methods": {"on_each_member's_sign": {"agree": 3, "disagree": 0}, "on_each_pair's_order": {"agree": 2, "disagree": 0, "too_close_to_tell": 1}}, "r²SCAN against r²SCAN+rVV10": {"on_each_member's_sign": {"agree": 3, "disagree": 0}, "on_each_pair's_order": {"agree": 2, "disagree": 0, "too_close_to_tell": 1}, "mean_difference": 14.3, "mean_absolute_difference_as_percent_of_the_mean_size": 9.6, "mean_absolute_difference_in_changes_between_members_as_percent_of_their_mean_size": 17.9}, "PBEsol against r²SCAN+rVV10": {"on_each_member's_sign": {"agree": 3, "disagree": 0}, "on_each_pair's_order": {"agree": 2, "disagree": 0, "too_close_to_tell": 1}, "mean_difference": 2.43, "mean_absolute_difference_as_percent_of_the_mean_size": 1.6, "mean_absolute_difference_in_changes_between_members_as_percent_of_their_mean_size": 48.2}, "LDA against r²SCAN+rVV10": {"on_each_member's_sign": {"agree": 3, "disagree": 0}, "on_each_pair's_order": {"agree": 2, "disagree": 0, "too_close_to_tell": 1}, "mean_difference": -1.43, "mean_absolute_difference_as_percent_of_the_mean_size": 1.0, "mean_absolute_difference_in_changes_between_members_as_percent_of_their_mean_size": 67.9}, "HSE06 against r²SCAN+rVV10": {"on_each_member's_sign": {"agree": 3, "disagree": 0}, "on_each_pair's_order": {"agree": 2, "disagree": 0, "too_close_to_tell": 1}, "mean_difference": 26.6, "mean_absolute_difference_as_percent_of_the_mean_size": 17.8, "mean_absolute_difference_in_changes_between_members_as_percent_of_their_mean_size": 33.9}}}, {"quantity": "the barrier on the lowest free path found, in meV per formula unit", "methods_and_checks": ["DFT, from structures that the learned potential PET-MAD proposed. Each semilocal functional has its own relaxations, and any other method is a single point on those of r²SCAN+rVV10. A film is a bulk cell, strained from its own composition's stress-free polar phase. A barrier is its top over the starting state, so it leaves out the larger climb from any lower structure on the way. On a free path the rows of atoms needn't reverse in step, so its barrier depends on the cell's size. The main method is r²SCAN+rVV10. The other methods have only the saddle that is highest in the main one. Barriers have no measured values. The nearest checks against measurements follow, for r²SCAN+rVV10. The steepest slope of a uniform reversal's energy against its polarisation, on the route where it's least, against the coercive fields along c of (111) HfO2 films with Ce, Y or Zr: 7.7 times as large on 5 values (mark 50%). This missed our marks. Films switch by nuclei and moving walls."], "members": [{"member": "n = 0 (Hf32O64)", "r²SCAN+rVV10": 29.3, "r²SCAN": 29.5, "PBEsol": 27.0, "LDA": 29.1, "HSE06": 28.5}, {"member": "n = 2 (Hf30Ce2O64)", "r²SCAN+rVV10": 33.8, "r²SCAN": 34.8, "PBEsol": 32.0, "LDA": 34.2, "HSE06": 34.8}, {"member": "n = 4 (Hf28Ce4O64)", "note": "Its own record lists a doubt. On the free path HSE06 has only a point at the r²SCAN+rVV10 top, and is much lower there. Its own top may lie elsewhere on that path and be higher. The free path's top lies at 0.42 eV a cell in PET-MAD and 1.11 in r²SCAN+rVV10, where an atom has moved 0.26 Å from the path. So the search is a poor guide here, and it wasn't tested that this saddle still joins the two states.", "r²SCAN+rVV10": 34.6, "r²SCAN": 29.1, "PBEsol": 25.8, "LDA": 20.0, "HSE06": 18.3}], "agreement": {"margin": 2.0, "all methods": {"on_each_member's_sign": {"agree": 3, "disagree": 0}, "on_each_pair's_order": {"agree": 1, "disagree": 1, "too_close_to_tell": 1}}, "r²SCAN against r²SCAN+rVV10": {"on_each_member's_sign": {"agree": 3, "disagree": 0}, "on_each_pair's_order": {"agree": 1, "disagree": 0, "too_close_to_tell": 2}, "mean_difference": -1.43, "mean_absolute_difference_as_percent_of_the_mean_size": 6.9, "mean_absolute_difference_in_changes_between_members_as_percent_of_their_mean_size": 122.6}, "PBEsol against r²SCAN+rVV10": {"on_each_member's_sign": {"agree": 3, "disagree": 0}, "on_each_pair's_order": {"agree": 1, "disagree": 0, "too_close_to_tell": 2}, "mean_difference": -4.3, "mean_absolute_difference_as_percent_of_the_mean_size": 13.2, "mean_absolute_difference_in_changes_between_members_as_percent_of_their_mean_size": 132.1}, "LDA against r²SCAN+rVV10": {"on_each_member's_sign": {"agree": 3, "disagree": 0}, "on_each_pair's_order": {"agree": 1, "disagree": 1, "too_close_to_tell": 1}, "mean_difference": -4.8, "mean_absolute_difference_as_percent_of_the_mean_size": 15.6, "mean_absolute_difference_in_changes_between_members_as_percent_of_their_mean_size": 283.0}, "HSE06 against r²SCAN+rVV10": {"on_each_member's_sign": {"agree": 3, "disagree": 0}, "on_each_pair's_order": {"agree": 1, "disagree": 1, "too_close_to_tell": 1}, "mean_difference": -5.37, "mean_absolute_difference_as_percent_of_the_mean_size": 18.5, "mean_absolute_difference_in_changes_between_members_as_percent_of_their_mean_size": 326.4}}}, {"quantity": "the polarisation that reverses by the tetragonal structure, in μC/cm²", "methods_and_checks": ["DFT, from structures that the learned potential PET-MAD proposed. Each semilocal functional has its own relaxations, and any other method is a single point on those of r²SCAN+rVV10. A film is a bulk cell, strained from its own composition's stress-free polar phase. The nearest checks against measurements follow, for r²SCAN+rVV10. The polarisation by the tetragonal route, against spontaneous ones inferred from Y-doped HfO2 films: 12% off on 3 values (mark 20%). This met our marks. That polarisation, against √3 times the remanent one of (111) HfO2 films with Ce, Y or Zr: 2.1 times as large on 5 values (mark 20%); the changes are 46% off; 2 of 2 go the right way. This missed our marks. A remanent value counts only the part of a film that is polar and switches."], "members": [{"member": "n = 0 (Hf32O64)", "r²SCAN+rVV10": 57.9, "r²SCAN": 56.1, "PBEsol": 58.3, "LDA": 60.7}, {"member": "n = 2 (Hf30Ce2O64)", "r²SCAN+rVV10": 55.6, "r²SCAN": 53.4, "PBEsol": 55.4, "LDA": 57.7}, {"member": "n = 4 (Hf28Ce4O64)", "r²SCAN+rVV10": 52.4, "r²SCAN": 50.2, "PBEsol": 51.8, "LDA": 53.8}], "agreement": {"margin": 0.3, "all methods": {"on_each_member's_sign": {"agree": 3, "disagree": 0}, "on_each_pair's_order": {"agree": 3, "disagree": 0}}, "r²SCAN against r²SCAN+rVV10": {"on_each_member's_sign": {"agree": 3, "disagree": 0}, "on_each_pair's_order": {"agree": 3, "disagree": 0}, "mean_difference": -2.07, "mean_absolute_difference_as_percent_of_the_mean_size": 3.7, "mean_absolute_difference_in_changes_between_members_as_percent_of_their_mean_size": 7.3}, "PBEsol against r²SCAN+rVV10": {"on_each_member's_sign": {"agree": 3, "disagree": 0}, "on_each_pair's_order": {"agree": 3, "disagree": 0}, "mean_difference": -0.133, "mean_absolute_difference_as_percent_of_the_mean_size": 0.7, "mean_absolute_difference_in_changes_between_members_as_percent_of_their_mean_size": 18.2}, "LDA against r²SCAN+rVV10": {"on_each_member's_sign": {"agree": 3, "disagree": 0}, "on_each_pair's_order": {"agree": 3, "disagree": 0}, "mean_difference": 2.1, "mean_absolute_difference_as_percent_of_the_mean_size": 3.8, "mean_absolute_difference_in_changes_between_members_as_percent_of_their_mean_size": 25.5}}}, {"quantity": "the polarisation that reverses across the cation planes, in μC/cm²", "methods_and_checks": ["DFT, from structures that the learned potential PET-MAD proposed. Each semilocal functional has its own relaxations, and any other method is a single point on those of r²SCAN+rVV10. A film is a bulk cell, strained from its own composition's stress-free polar phase. The nearest checks against measurements follow, for r²SCAN+rVV10. The polarisation by the tetragonal route, against spontaneous ones inferred from Y-doped HfO2 films: 12% off on 3 values (mark 20%). This met our marks. That polarisation, against √3 times the remanent one of (111) HfO2 films with Ce, Y or Zr: 2.1 times as large on 5 values (mark 20%); the changes are 46% off; 2 of 2 go the right way. This missed our marks. A remanent value counts only the part of a film that is polar and switches."], "members": [{"member": "n = 0 (Hf32O64)", "r²SCAN+rVV10": 66.3, "r²SCAN": 67.5, "PBEsol": 66.0, "LDA": 65.7}, {"member": "n = 2 (Hf30Ce2O64)", "r²SCAN+rVV10": 67.4, "r²SCAN": 68.9, "PBEsol": 67.7, "LDA": 67.5}, {"member": "n = 4 (Hf28Ce4O64)", "r²SCAN+rVV10": 69.8, "r²SCAN": 71.2, "PBEsol": 70.4, "LDA": 70.7}], "agreement": {"margin": 0.3, "all methods": {"on_each_member's_sign": {"agree": 3, "disagree": 0}, "on_each_pair's_order": {"agree": 3, "disagree": 0}}, "r²SCAN against r²SCAN+rVV10": {"on_each_member's_sign": {"agree": 3, "disagree": 0}, "on_each_pair's_order": {"agree": 3, "disagree": 0}, "mean_difference": 1.37, "mean_absolute_difference_as_percent_of_the_mean_size": 2.0, "mean_absolute_difference_in_changes_between_members_as_percent_of_their_mean_size": 8.6}, "PBEsol against r²SCAN+rVV10": {"on_each_member's_sign": {"agree": 3, "disagree": 0}, "on_each_pair's_order": {"agree": 3, "disagree": 0}, "mean_difference": 0.2, "mean_absolute_difference_as_percent_of_the_mean_size": 0.6, "mean_absolute_difference_in_changes_between_members_as_percent_of_their_mean_size": 25.7}, "LDA against r²SCAN+rVV10": {"on_each_member's_sign": {"agree": 3, "disagree": 0}, "on_each_pair's_order": {"agree": 3, "disagree": 0}, "mean_difference": 0.133, "mean_absolute_difference_as_percent_of_the_mean_size": 0.8, "mean_absolute_difference_in_changes_between_members_as_percent_of_their_mean_size": 42.9}}}]}